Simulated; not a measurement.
{"formula": "Cu3Al", "space_group": "Pmmn", "property": "dilute substitutional solute", "of": {"solute": "Ge"}, "method": {"name": "r²SCAN supercell, relaxed in a fixed cell and corrected for its strain", "program": "dft", "known_error": "In pure non-magnetic metals, plain r²SCAN missed 22 measured heats of solution by 0.13 eV on average and up to 0.5, 32 changes of volume by 0.6 Å³ and up to 3.8, with transition metals' the worst, and 18 bindings with a vacancy by 0.07 eV and up to 0.2, and all three heats at saturation were 0.3 to 0.7 eV too high; no compound was checked."}, "notes": ["One atom of Ge took the place of one of Al or Cu in a supercell of 64 atoms that repeats every 9.8 Å, and the atoms were relaxed in the fixed cell. Each of three unlike sites was calculated.", "An element's sites are numbered in the order in which the structure lists them."], "structure": {"origin_choice": 2, "cell": {"a": 4.189, "b": 5.119, "c": 4.492}, "sites": [["Cu", "2a", 0.25, 0.25, 0.1661], ["Cu", "4e", 0.25, 0.0009, 0.6627], ["Al", "2b", 0.25, 0.75, 0.1632]], "relaxed_in": "r²SCAN", "starting_structure": "a calculated one from the Materials Project"}, "values": {"replaces": "Al", "heat_of_solution_from_its_element_eV": 0.23, "chemical_potential_of_the_replaced_atom_for_that_heat_from_its_element_eV": -0.69, "heat_of_solution_at_saturation_eV": 0.23, "change_of_volume_Å3_per_solute_atom": 1.3}, "ground_state": {"method": "r²SCAN", "program": "dft", "energy_above_hull_meV_per_atom": 0, "magnetic_order": "none"}, "notes_on_the_results": {"notes": ["Its heat of solution on Al is 0.23 eV, counted from Ge (space group Fd-3m). That is for the growth of the host that favours the solute most, with a chemical potential, counted from the element at 0 K, of −0.69 eV for Al, in equilibrium with solid Cu₁₀Al₃ (structure by analogy). The heat would be 0.57 eV on Cu2 and 0.66 eV on Cu1, in the growth that favours each. So those differences needn't be site preferences. The Ge prefers the site of Al to that of Cu2 by 0.37 eV where the host is grown poorest in Al, and the site of Al to that of Cu2 by 0.25 eV where it is poorest in Cu. None of the compounds of Ge that were calculated would form first in that growth, so the heat at saturation is the same. The higher the heat at saturation, the less dissolves.", "With the Ge on Al, relaxing moves the nearest atoms: 12 Cu by 0.01 Å outwards. The Ge stays on the site, and as nearest neighbours has 12 Cu at 2.57 to 2.61 Å. By the cell's stress and the host's bulk modulus, each atom of Ge would swell the crystal by 1.3 Å³, or 11% of a mean atom's volume. This state has no moments, and no run started with one on the solute.", "On Cu2 the Ge would change the volume by +4.7 Å³, and has 8 Cu at 2.54 to 2.60 Å and 4 Al at 2.67 to 2.72 Å. On Cu1 it would change the volume by +4.8 Å³, and has 8 Cu at 2.54 to 2.64 Å and 4 Al at 2.64 to 2.69 Å.", "No site between the atoms was calculated. Each cell was relaxed again after the Ge had been pushed 0.3 Å off its place, so that no symmetry could hold it. That gained no more than 0.02 eV. A lower form may still have been missed. Zero-point motion and the entropy of vibrations are left out."]}, "run_times": {"this_property": ["Choice of a supercell: 3 s on 16 vCPUs (AMD EPYC).", "r²SCAN single point (8 atoms, 1,728 k-points): 33 s on 4 vCPUs (Intel Xeon 6975P-C).", "r²SCAN single point, 8 runs: from 13 s (8 atoms, 1,728 k-points) to 5.4 min (64 atoms, 6×6×6 k-mesh) on 16 vCPUs (AMD EPYC), summing to 21 min.", "r²SCAN relaxation in a fixed cell, 9 runs (64 atoms, 3×3×3 k-mesh): from 56 s (4 steps) to 2.3 min (5 steps) on 16 vCPUs (AMD EPYC), summing to 14 min.", "Together these used 9.3 vCPU-hours.", "Its runs, timed or not, include those on the perfect crystal, but not any shared ones behind its elements' energies and its competing phases."]}}